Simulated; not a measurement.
{"step": "(CH3)2NNH2* → CH3N(CH2)NH2* + H*", "covered_by": "CH2CHCH2*, 3 in the cell, or 3.0 a nm²", "face": "Rh(111)", "about": "Part of a network of reactions for the thermal atomic layer deposition of Rh on itself. The slab was cut from the crystal at rev-vdW-DF2's lattice (a = 3.811 Å), and is 6.6 Å thick, with its lowest 50% of atoms held. In rev-vdW-DF2's tests of this slab with Cl, CO and an adatom, a finer k-mesh than the energies' moved an energy of adsorption by up to 0.01 eV (0.6%), a wider cell (where the site was the same) by 0.04 eV (2.1%), and more held layers by 0.06 eV (3.0%), where the percentages are of those energies' mean size. The clean slab has no moment in rev-vdW-DF2, but r²SCAN+rVV10 has a magnetic state that is 3 meV an atom lower, which isn't used.", "method": "Plane-wave PAW DFT in our DFT code. rev-vdW-DF2 made the structures and vibrations, from starts that learned potentials proposed, and r²SCAN+rVV10, optB88-vdW and RPBE are single points on those structures. optB88-vdW is close kin to rev-vdW-DF2, so their agreement shows little. RPBE has no dispersion, so it binds large fragments too weakly, to the slab and to each other. A star marks what is adsorbed. Energies are electronic, with no zero-point energy unless they say so. PET-MAD ran with D3 dispersion. The slab is Rh64, with its lowest 32 atoms held, in a cell of 1.01 nm² by 25 Å, with a dipole correction. Its k-mesh is 2×2 shifted for structures and 3×3 shifted for energies, which are extrapolated from a Gaussian smearing of 0.2 eV. Each energy had a search for lower electronic states. rev-vdW-DF2's also tested for a magnet, and the other methods have spin only where it found one. In a bond or a structure the slab's atoms are marked (s) and the layer's (l), and z is from the slab's highest atom under the layer alone. Atoms count as bonded within 1.22 times the sum of their covalent radii plus 0.1 Å, and hollows of different stacking aren't told apart. Wavenumbers are with the slab held still, so by the reduced mass the stretch of a bond to one of its atoms is too low, by up to about half where that atom is much the lighter. The layer is held still too, so the stretch of a heavy atom's bond to one of its light atoms can be several times too low. The layer's copies are spectators, and whatever the equation names is added to them. Every structure has that same count, which stay whole on the slab but are arranged anew, and its energy is taken against the layer alone, as its own search arranged it, which needn't be the lowest way. What is added can squeeze the spectators into the rest of a small cell, which can cost more than on a wide face at this coverage. Only a metal atom that is added, bare or in a complex, may bond to spectators, and not if one of its ligands is their like. Any other bond to one counts as another species, and so as another step. Whether such a layer would form, or last at a process's temperature, isn't tested here. Each reactant and product is at its lowest found, in a cell of its own with the whole layer.", "the_layer_alone_in_rev-vdW-DF2": {"copies_by_their_bonds": {"C to 1 Rh (×3)": 3}}, "search": "The learned potential PET-MAD began 18 scans and 40 guesses with the bonds half made, tried tops in 64 further arrangements of the spectators, and refined the lowest. DFT tried 2 of its lowest paths, and a lower one may exist. Moves between sites, of the spectators too, are taken to be faster than the step.", "known_errors": ["Against 15 barriers of small molecules on Ru, Rh, Ir and NiAl, derived from measurements (three are those of functionals that match molecular beams, one of them RPBE), the mean absolute error was 0.41 eV (46% of the mean size) in rev-vdW-DF2, 0.50 (55%) in r²SCAN+rVV10, 0.35 (39%) in optB88-vdW and 0.16 (18%) in RPBE. On average rev-vdW-DF2 put the 7 from the gas 0.56 eV (77%) too low, the 5 splittings on the surface 0.29 eV (31%) too low and the 3 recombinations 0.28 eV (22%) too high. In rev-vdW-DF2, 29 differences between them of over 0.2 eV (0.87 on average) were 58% off, and 86% had the right sign. So rev-vdW-DF2 missed our pass mark (0.2 eV and 25%, with differences under 50% off and 85% right in sign). RPBE met it. Trends between faces are barely tested. No measured case had a halogen, a precursor or a large ligand, or was on Mo or a silicide.", "That check is of clean faces. Among spectators only two values were checked, water's binding among O on Ru and CO's barrier to burning among O on Rh (with 0.44 of a layer, against the measured 0.5), and the mean absolute error was 0.18 eV (20% of the mean size) in rev-vdW-DF2, 0.33 (37%) in r²SCAN+rVV10, 0.18 (21%) in optB88-vdW and 0.27 (30%) in RPBE. These are too few for a pass.", "A lower arrangement may exist. A fragment that is no step's reactant has seldom had such a start.", "Of 161 random states and tops on covered faces, a search twice as long from another seed found one lower by over 0.1 eV for 29 (18%), by 1.12 eV at most, and only a higher one for 25. It found one for 1 of the 2 that had none.", "In 14 random cases with no spin in the narrower cells, VASP's r²SCAN+rVV10 gave the saddles' heights over their two ends within 0.008 eV of this program's on average (1.0% of their mean size), and 0.04 eV at worst."], "outcome": "The top is a saddle that was converged on DFT's forces, with a negative curvature along its mode. DFT relaxations from its two sides gave the structures before and after it. Those could stop at 0.05 eV/Å, so either may be a shelf and no true minimum.", "top_above_the_reactants_eV": {"covered": {"r²SCAN+rVV10": 1.03, "optB88-vdW": 1.1, "RPBE": 1.2}, "clean": {"rev-vdW-DF2": 0.7, "r²SCAN+rVV10": 0.67, "optB88-vdW": 0.81, "RPBE": 0.85}}, "top_above_the_free_molecule_eV": {"covered": {"rev-vdW-DF2": 0.0, "r²SCAN+rVV10": -0.21, "optB88-vdW": 0.11, "RPBE": 2.12, "range": "2.33 eV, 382% of their mean size (0.32 eV without RPBE)", "signs": "differ"}, "clean": {"rev-vdW-DF2": -1.01, "r²SCAN+rVV10": -1.32, "optB88-vdW": -0.92, "RPBE": 0.49}}, "rise_of_the_top_from_the_clean_face_eV": {"r²SCAN+rVV10": 1.11, "optB88-vdW": 1.02, "RPBE": 1.63, "signs": "agree"}, "rates": {"about": "By transition-state theory, at kT/h over the highest in free energy of the top and the two sides, with no tunnelling, diffusion or count of equivalent paths. Where two fragments meet, a constant is per site, and is to be multiplied by both coverages. The adsorbate's atoms vibrate harmonically on a rigid slab, with imaginary modes and those under 50 cm⁻¹ raised to that, which understates the entropy of what is loosely bound. They leave out the layer's own vibrations and the entropy of its arrangements. The products apart have no energy here, so no rise to them is counted.", "°C": [200, 300, 400], "forward": {"rev-vdW-DF2_zero_point_change_to_the_top_eV": -0.19, "rev-vdW-DF2_prefactor_over_the_top_at_300_°C_per_s": "1.0e+13", "log10_rate_constant_per_s": {"rev-vdW-DF2": [5.0, 6.4, 7.5], "r²SCAN+rVV10": [4.0, 5.6, 6.8], "optB88-vdW": [3.2, 5.0, 6.2], "RPBE": [2.2, 4.1, 5.5], "range": [2.8, 2.3, 2.0], "range_without_RPBE": [1.8, 1.4, 1.3]}}, "from_the_gas": {"about": "Of an ideal gas that is trapped at every collision, and then either leaves or takes this step, on 15 sites a nm². It assumes a free way to where the path begins, which may be a ready hole in the layer, so the real chance may be orders of magnitude lower.", "collisions_per_site_and_s_at_10_Pa": [10000.0, 9500.0, 8700.0], "log10_chance_per_collision_if_the_way_in_is_free": {"rev-vdW-DF2": [-4.2, -4.3, -4.3], "r²SCAN+rVV10": [-2.0, -2.4, -2.7], "optB88-vdW": [-5.4, -5.2, -5.1], "RPBE": [-26.8, -22.9, -20.1], "range": [24.8, 20.5, 17.4], "range_without_RPBE": [3.4, 2.8, 2.4]}}}, "in_rev-vdW-DF2": {"apart": {"(CH3)2NNH2*": "N to 1 Rh (×2)", "H*": "H to 3 Rh"}, "along_the_path": {"before": {"eV_against_the_top_on_the_structures_mesh": -0.57, "parting_C6–H8_Å": 1.13, "bonded": "N to 1 Rh"}, "top": {"eV_against_the_top_on_the_structures_mesh": 0.0, "parting_C6–H8_Å": 1.53, "bonded": "C to 1 Rh; H to 1 Rh; N to 1 Rh"}, "after": {"eV_against_the_top_on_the_structures_mesh": -0.53, "parting_C6–H8_Å": 2.43, "bonded": "C to 1 Rh; H to 3 Rh; N to 1 Rh"}}, "at_the_top": {"bonds_to_the_slab_Å": {"C6–Rh(s)": [2.36], "H8–Rh(s)": [1.7], "N10–Rh(s)": [2.17]}, "own_bonds_Å": {"C1–N5": 1.45, "N5–C6": 1.42, "N5–N10": 1.44}, "bader_charge_e": 0.17, "bader_charges_e": {"C1": 0.32, "N5": -0.69, "C6": 0.24, "N10": -0.64}, "work_function_eV": {"the_layer_alone": 4.13, "with_it": 3.75}, "wavenumbers_cm-1": "935i 98 109 131 163 238 264 322 395 413 451 544 601 690 802 969 1000 1075 1086 1105 1127 1241 1360 1370 1393 1408 1421 1557 1604 2637 2965 2994 3034 3061 3290 3362", "to_the_nearest_spectators_Å": ["H7–H(l) 1.91", "H11–H(l) 1.91", "H12–H(l) 2.08"], "structure_Å": "C1 0.00 0.00 2.98; H2 0.55 0.78 3.52; H3 0.01 -0.92 3.58; H4 0.51 -0.19 2.00; N5 -1.37 0.41 2.79; C6 -2.24 -0.58 2.23; H7 -3.28 -0.23 2.21; H8 -1.46 -1.21 1.07; H9 -2.16 -1.50 2.81; N10 -1.44 1.64 2.04; H11 -0.78 2.30 2.47; H12 -2.39 2.02 2.18; Rh(s) -2.54 -0.64 -0.11; Rh(s) -1.19 1.70 -0.12; H(l) -5.17 -0.09 2.45; H(l) 0.57 3.65 2.44; H(l) -2.48 4.09 2.43"}}, "notes": ["In RPBE the reactant lies above the free molecule at this structure, so barriers and rates from that state mean little there."], "doubts": ["The barrier to getting through the layer from the gas has no estimate here, and may be what limits this step."], "run_times": ["a search for a fragment's layers with the learned potential PET-MAD (136 atoms): 3,012 s on 16 vCPUs (AMD EPYC).", "anneals by molecular dynamics, and relaxations with a learned potential, and not DFT (88 atoms): 107 s on one shared H100.", "relaxations with a learned potential, and not DFT (88 atoms): 1 s on one shared H100.", "rev-vdW-DF2 relaxation of a slab in our DFT code, 5 runs (88 atoms): 64 to 105 s each on 16 vCPUs (AMD EPYC).", "rev-vdW-DF2 single point on a slab in our DFT code, with a search for lower electronic states, 3 runs (88 to 100 atoms): 38 to 494 s each on 16 vCPUs (AMD EPYC, Intel Xeon).", "a search for a fragment's poses with the learned potential PET-MAD (76 atoms): 372 s on 16 vCPUs (AMD EPYC).", "a search for a step's saddles with the learned potential PET-MAD, 2 runs (76 to 100 atoms): 1,349 to 1,447 s each on 16 vCPUs (AMD EPYC, Intel Xeon).", "a search for a fragment's poses among spectators with the learned potential PET-MAD (100 atoms): 539 s on 16 vCPUs (Intel Xeon).", "rev-vdW-DF2 search for a saddle and its ends in our DFT code, with the learned potential PET-MAD choosing the steps (100 atoms): 627 s on 16 vCPUs (AMD EPYC).", "r²SCAN+rVV10 single point on a slab in our DFT code, with a search for lower electronic states, 2 runs (88 to 100 atoms): 129 to 133 s each on 16 vCPUs (AMD EPYC).", "optB88-vdW single point on a slab in our DFT code, with a search for lower electronic states, 2 runs (88 to 100 atoms): 55 to 123 s each on 16 vCPUs (AMD EPYC, Intel Xeon).", "RPBE single point on a slab in our DFT code, with a search for lower electronic states, 2 runs (88 to 100 atoms): 44 to 51 s each on 16 vCPUs (AMD EPYC).", "rev-vdW-DF2 force constants of an adsorbate by finite differences in our DFT code, 2 runs (100 atoms): 759 to 1,691 s each on 16 vCPUs (Intel Xeon)."]}